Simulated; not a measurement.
{"formula": "PbCuP2O7", "space_group": "P2_1/c", "property": "Bader charges", "method": {"name": "r²SCAN+U (U = 3 eV on Cu), with Bader's analysis of the density", "program": "our DFT code", "known_error": "In our tests on over 100 crystals, our DFT code's and VASP's mean charges of an element differed by 0.01 e in the median, and by about 0.3 e at most, in perchlorates, where our DFT code's match a calculation with all the electrons."}, "notes": ["Sites are numbered by element in the order of the structure's list, and are given only where an element's atoms differ by 0.05 e or more.", "A Bader charge is not an oxidation state: in a salt it's usually smaller, and in an alloy it also counts how the atoms share the space.", "Our own script averages the atoms' charges, and gives any maximum of the density on a bond between two like atoms of a non-metal or metalloid to those atoms.", "The values leave out spin–orbit coupling.", "The remaining notes are on the crystal's structure and ground state.", "In our tests on ten oxides and oxychlorides of divalent Cu, the gap in r²SCAN with a U missed measured ones by 0.4 eV on average, and was from 1.0 too narrow to 0.4 too wide.", "r²SCAN+U can choose the wrong magnetic order, or give one to a crystal that really has none.", "Where Cu is beyond divalent, the gap and the moments can be false: r²SCAN with a U gave both to LaCuO₃, whose films are paramagnetic metals (Wang et al., arXiv:2504.07369, 2025)."], "caution": "The crystal's structure or ground state is in some doubt; see the notes after the results.", "values": {"mean_charges_e": {"Pb": 1.58, "Cu": 1.33, "P": 3.87, "O": -1.52}, "charges_of_unlike_sites_e": {"O1": -1.53, "O2": -1.53, "O3": -1.5, "O4": -1.6, "O5": -1.5, "O6": -1.49, "O7": -1.5}, "mean_basin_volumes_Å3": {"Pb": 20.7, "Cu": 10.2, "P": 2.8, "O": 14.7}}, "structure": {"cell": {"a": 5.414, "b": 8.211, "c": 13.664, "beta": 112.82}, "sites": [["Pb", "4e", 0.0104, 0.1689, 0.2221], ["Cu", "4e", 0.3196, 0.6428, 0.6128], ["P", "4e", 0.333, 0.1956, 0.0127], ["P", "4e", 0.4056, 0.0358, 0.6604], ["O", "4e", 0.1129, 0.1819, 0.9036], ["O", "4e", 0.1715, 0.0591, 0.6935], ["O", "4e", 0.2799, 0.0957, 0.0977], ["O", "4e", 0.328, 0.1159, 0.546], ["O", "4e", 0.3395, 0.621, 0.7634], ["O", "4e", 0.3826, 0.6635, 0.4814], ["O", "4e", 0.474, 0.6411, 0.1507]], "relaxed_in": "r²SCAN+U (U = 3 eV on Cu)", "starting_structure": "a calculated one from the Materials Project"}, "ground_state": {"method": "r²SCAN+U", "program": "our DFT code", "energy_above_hull_meV_per_atom": 0, "magnetic_order": "antiferromagnetic", "kind_of_order_is_decided_in_this_method": false}, "notes_on_the_results": {"notes": ["The remaining notes are on the crystal's structure and ground state.", "The magnetic order is undecided, since the lowest states are too close to rank with confidence.", "The gap depends on the order: in r²SCAN+U and on the same k-points, another state, with a net moment of 0.5 μB per formula unit, has a gap that is 0.06 eV narrower."]}, "run_times": {"this_property": ["Our DFT code, r²SCAN+U single point with Bader charges (44 atoms, 72 k-points, spin-polarised): 3.3 min on 16 vCPUs (AMD EPYC)."]}}